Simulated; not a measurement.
{"formula": "YFe2", "space_group": "Fd-3m", "property": "relaxed structure and ground state", "method": {"name": "PBE", "program": "dft", "in_general": "The crystal is relaxed with density functional theory in a plane-wave PAW code, using PBE, a GGA functional, with spin. DFT starts from a learned potential's guess (PET-MAD or PET-OMat) where that lies near the starting structure, and from the starting structure too where the guess goes far. A few collinear magnetic orders are tried wherever a moment survives, and the relaxation keeps the starting symmetry unless such an order lowers it. All this is at 0 K, for perfectly ordered crystals, without zero-point energy, spin–orbit coupling, a Hubbard U or long-range dispersion forces."}, "values": {"volume_Å3_per_atom": 16.0, "density_g_per_cm3": 6.94, "formation_energy_eV_per_atom": -0.068, "band_gap_eV": 0.0, "magnetic_order": "ferromagnetic", "net_spin_moment_μB_per_formula_unit": 3.17, "largest_atomic_spin_moment_μB": 1.95}, "structure": {"origin_choice": 2, "cell": {"a": 7.268}, "sites": [["Y", "8a", 0.125, 0.125, 0.125], ["Fe", "16d", 0.5, 0.5, 0.5]], "relaxed_in": "PBE", "starting_structure": "a calculated one from the Materials Project", "before_relaxation": {"space_group": "Fd-3m", "origin_choice": 2, "cell": {"a": 7.349}, "sites": [["Y", "8a", 0.125, 0.125, 0.125], ["Fe", "16d", 0.5, 0.5, 0.5]]}}, "notes_on_the_results": {"notes": ["Relaxed YFe₂: space group Fd-3m, 6 atoms in the primitive cell, 16.00 Å³ per atom, 6.94 g/cm³", "Neighbours: Y has 12 Fe at 3.01 Å and 4 Y at 3.15 Å. Fe has 6 Fe at 2.57 Å and 6 Y at 3.01 Å [icosahedron].", "Formation energy: −0.068 eV per atom, from hcp Y (space group P6_3/mmc) and ferromagnetic bcc Fe (space group Im-3m).", "Magnetism: ferromagnetic, with a net moment of 3.17 μB per formula unit (μ₀M = 0.769 T). The moments within atomic spheres, whose radii are about 0.4 of each atom's shortest bond and so grow with it, are Y −0.32, Fe 1.95 μB. The opposed moments on Y are too small to count in the order's name, and over 0.5 μB they would make it ferrimagnetic.", "This is the lowest state found from 12 collinear starts. On the structure relaxed from parallel spins, rougher runs with fewer k-points give the states these energies in meV per Fe, by the share of Fe–Fe pairs that are opposed: parallel, 0; 1/4 at 2.57 Å and half at 4.45 Å, +85; 1/3 at 2.57 Å and 2/3 at 4.45 Å, +107; 2/3 at 2.57 Å and 2/3 at 4.45 Å (1.5 μB on Fe), +178. With each relaxed and with the full k-points, the best other state lies 77 meV per Fe higher. The list leaves out further states, from +199 up.", "Band gap (PBE): none, so it is a metal. The density of states at the Fermi level, averaged over about 0.1 eV, is 1.19 per eV per atom. Its spin polarisation is 1%, in favour of the majority spin."]}, "run_times": {"this_calculation": ["PBE single point, 5 runs (6 atoms, spin-polarised): from 3 s (5×5×5 k-mesh) to 6 s (8×8×8 k-mesh, light settings) on 4 vCPUs, summing to 26 s.", "PBE relaxation (6 atoms, 432 k-points, spin-polarised, 5 steps): 6 s on 4 vCPUs (AMD EPYC).", "PBE relaxation (12 atoms, 242 k-points, spin-polarised, 7 steps): 35 s on 16 vCPUs (AMD EPYC).", "PBE single point, 14 runs: from 4 s (6 atoms, 7×7×7 k-mesh, light settings) to 33 s (12 atoms, 500 k-points, spin-polarised) on 4 vCPUs, summing to 3.7 min.", "PBE single point with band energies (6 atoms, 1,024 k-points, bands at 96 k-points, spin-polarised): 13 s on 4 vCPUs (AMD EPYC).", "Together these used 27 vCPU-minutes."]}}